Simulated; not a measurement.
{"formula": "MgB12C2", "space_group": "Imma", "property": "surface energy and band edges", "of": {"face": "(1 0 1)", "termination": "MgC2, with 4 B at 0.23 Å beneath it as cut"}, "method": {"name": "r²SCAN on a slab, with HSE06 for the band edges that are marked so", "program": "dft", "known_error": "In our tests on ten faces, ionisation energies were on average 0.4 eV off in HSE06 and 0.8 in r²SCAN, and up to 1.1 and 1.7 too low (MgO), and seven faces' affinities 0.3 and 0.4 eV off on average, and up to 0.9 and 1.2; the surface energy is untested."}, "notes": ["The band edges are the crystal's own, and leave out the face's states in the gap.", "The cut breaks 8.4 B–C (1.66 Å), 8.4 Mg–C (2.28 Å) and 4.2 B–B (1.73 Å) bonds per nm², for the two new faces together.", "The slab is bare and stoichiometric. A learned potential (PET-OMat) chose its cut and starting positions, from which r²SCAN relaxed it, with its middle held. A reconstruction may have been missed.", "The remaining notes are on the crystal's structure and ground state.", "The gap in r²SCAN is typically 20 to 30% too narrow, by our tests."], "caution": "Some of these results are doubtful; see the notes after them.", "values": {"surface_energy_J_per_m2": 2.6, "ionisation_energy_eV": 4.03, "electron_affinity_eV": 1.61, "ionisation_energy_hse06_eV": 4.32, "electron_affinity_hse06_eV": 1.38, "gap_at_face_eV": 1.03, "filled_surface_states_above_valence_top_eV": 0.31, "empty_surface_states_below_conduction_bottom_eV": 1.08, "tensile_surface_stress_averaged_over_directions_N_per_m": -3.2, "outer_atoms_move_out_from_slab_middle_A": {"Mg": 1.08, "C": -0.37}}, "structure": {"cell": {"a": 5.603, "b": 9.802, "c": 7.916}, "sites": [["Mg", "4e", 0, 0.25, 0.1379], ["B", "8h", 0, 0.0936, 0.6814], ["B", "8h", 0, 0.1671, 0.4794], ["B", "16j", 0.1615, 0.0641, 0.3396], ["B", "16j", 0.2396, 0.085, 0.948], ["C", "8h", 0, 0.1619, 0.871]], "relaxed_in": "r²SCAN", "starting_structure": "a calculated one from the Materials Project", "slab": {"atoms": 150, "thickness_A": 22.9, "surface_cell": {"a": 6.89, "b": 6.89, "gamma": 90.6}}}, "ground_state": {"method": "r²SCAN", "program": "dft", "energy_above_hull_meV_per_atom": 0, "magnetic_order": "none"}, "notes_on_the_results": {"notes": ["Relaxing moves Mg atoms by up to 2.0 Å, so the values are of a face that has rearranged, and may no longer end as it was cut.", "The face's states suggest that broken B–B and B–C bonds are left dangling, and a face that rebonds can have a far lower energy and other band edges."]}, "run_times": {"this_property": ["The learned potential PET-OMat, first guess at the structure, which DFT may not use (30 atoms): 10 s on 4 vCPUs (AMD EPYC).", "The learned potential PET-OMat, screening and relaxations of candidate slabs, 4 runs: from 2.8 min (at most 128 atoms, 1 face) to 8.1 min (at most 128 atoms, 11 faces) on 16 vCPUs, summing to 18 min.", "r²SCAN single point, 16 runs: from 8 s (60 atoms, 16 k-points, cell with vacuum) to 1.9 min (150 atoms, 70 k-points, cell with vacuum) on 16 vCPUs (AMD EPYC), summing to 12 min.", "r²SCAN single point, 2 runs (30 atoms): 12 s (54 k-points) and 15 s (60 k-points) on 4 vCPUs (AMD EPYC).", "r²SCAN relaxation in a fixed cell, 11 runs (cell with vacuum): from 18 s (60 atoms, 9 k-points, 9 steps) to 93 s (150 atoms, 35 k-points, 5 steps) on 16 vCPUs (AMD EPYC), summing to 7.4 min.", "HSE06 single point with band energies (30 atoms, 45 k-points, bands at 8 k-points): 21 s on 16 vCPUs (AMD EPYC).", "r²SCAN single point with band energies (30 atoms, 45 k-points, bands at 1 k-point): 9 s on 4 vCPUs (AMD EPYC).", "r²SCAN single point with band energies (150 atoms, 9 k-points, bands at 13 k-points, cell with vacuum): 43 s on 16 vCPUs (AMD EPYC).", "HSE06 single point, 4 runs (cell with vacuum): from 41 s (90 atoms, 4 k-points) to 2.1 min (90 atoms, 12 k-points) on 16 vCPUs (AMD EPYC), summing to 5.9 min.", "Together these used 12 vCPU-hours.", "These runs were for 4 cuts of its faces together."]}}